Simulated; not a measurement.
{"formula": "CaCrZr2N4", "space_group": "Cmcm", "property": "magnetocrystalline anisotropy and orbital moments", "method": {"name": "r²SCAN with spin–orbit coupling, in the projected form, by second variation, summed by tetrahedra", "program": "dft", "known_error": "On 20 ferromagnetic metals in our tests, given their measured structures and orders, it had the measured easy direction for 16 and the anisotropy constant within a factor of two for 10, but another order can reverse its sign. r²SCAN has no unique form for spins that can tilt. On 60 random magnets with small cells, in the DFT code but with smearing, older PAW data and coarser k-meshes, the spin–orbit part in its multicollinear form, which we trust less, differed from the projected form's by a median of 21%, and had the other sign for 6. In the projected form, second variation came within 10% of self-consistent runs for 56 of the 58 of those that had both."}, "notes": ["The anisotropy is for 0 K, and includes the dipolar energy. We haven't tested the orbital moments against measurements.", "An element's sites are numbered as they come in the structure.", "The remaining notes are on the crystal's structure and ground state.", "r²SCAN can give a metal moments that are too large, or that the real one lacks, and can choose the wrong order."], "caution": "The crystal's structure or ground state is in some doubt; see the notes after the results.", "values": {"anisotropy_constant_MJ_per_m3": 0.057, "anisotropy_energy_meV_per_magnetic_atom": 0.036, "easy_axis": "b", "hard_axis": "c", "direction_is_clear_of_the_k_point_error": true, "orbital_moments_μB": {"spins along b": {"Cr": -0.023}, "spins along a": {"Cr": -0.017}}}, "structure": {"cell": {"a": 3.234, "b": 11.148, "c": 11.208}, "sites": [["Ca", "4c", 0, 0.101, 0.25], ["Cr", "4c", 0, 0.8338, 0.25], ["Zr", "8f", 0, 0.3696, 0.0428], ["N", "4a", 0, 0, 0], ["N", "4c", 0, 0.4264, 0.25], ["N", "8f", 0, 0.2656, 0.616]], "relaxed_in": "r²SCAN", "starting_structure": "a calculated one from the Alexandria database"}, "ground_state": {"method": "r²SCAN", "program": "dft", "energy_above_hull_meV_per_atom": 139, "magnetic_order": "antiferromagnetic"}, "notes_on_the_results": {"notes": ["In the calculated order, spins are parallel out to 5.80 Å, and opposed in all of the Cr–Cr pairs at 6.12 Å and in none at 6.47 Å. The real crystal's pattern can be another.", "Spin–orbit coupling is added to the collinear state by second variation. In r²SCAN the spin moments within atomic spheres are Cr ±1.74, N2 ±0.06 μB.", "The easiest direction is b. Spins along a cost 0.0362 meV per magnetic atom more, and along c, the hardest, 0.1162. The barrier between the first two is K = 0.057 MJ/m³, to within about 0.003 from the k-points and how they are summed.", "In meV per magnetic atom, the energy along a less that along b is made of +0.051 from spin–orbit coupling in second variation with smearing, +0.002 from removing the smearing and −0.017 from the dipolar fields between the atoms (without a sample's shape). Half the change in each element's spin–orbit energy is Ca +0.002, Cr +0.049, Zr +0.001, N −0.001. That splits what two elements cause together equally between them, and would add up to the first part if second order were exact.", "Orbital moments are means over a site's atoms, projected on orthogonalised (Löwdin) atomic orbitals, in second variation, and positive where parallel to the atom's spin.", "The dipolar part is summed over the spin density of the run without spin–orbit coupling. It leaves out each atom's field on itself, taking an atom to be all the points that lie nearest to it. With touching spheres as the atoms, it would be −0.015 meV per magnetic atom, in place of −0.017.", "In its projected form, r²SCAN sees the spin density only along the direction that is being tested, so a tilt of the spins away from that direction has no exchange field.", "The finest k-mesh has 1,536 points. The directions' energies are summed on it by tetrahedra, which have no smearing but converge more slowly with the k-mesh. The density, the spin and orbital moments and the elements' shares have a Gaussian smearing of 0.1 eV. The PAW data and the cutoff, of 561 eV, are the defaults of the DFT code.", "The remaining notes are on the crystal's structure and ground state.", "Without a U, r²SCAN may turn an insulating nitride with moments into a metal: in our tests HSE06 opened a gap of over 0.3 eV in 12 of 40 such metals."]}, "run_times": {"this_property": ["r²SCAN single point (16 atoms, 192 k-points, spin-polarised): 85 s on 4 vCPUs (Intel Xeon).", "NumPy and SciPy, dipolar sum over the spin density: 15 s on 4 vCPUs (Intel Xeon).", "r²SCAN single point with force-theorem magnetic anisotropy, continued from the converged state, 2 runs (16 atoms, 192 k-points, spin-polarised): 4.5 min and 15 min (1,536-point k-mesh for the non-self-consistent bands) on 4 vCPUs (Intel Xeon).", "Together these used 86 vCPU-minutes."]}}